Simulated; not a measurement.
{"formula": "Y2ZnS4", "space_group": "Pnma", "property": "self-trapping of a carrier as a small polaron", "of": {"carrier": "hole"}, "method": {"name": "r²SCAN supercell at one k-point, searched from several distortions in PBEsol, with the carrier's self-interaction avoided by taking its energy from an orbital of the distorted, neutral cell and its forces from a run with a twentieth of it, and corrected for the cell's size", "program": "VASP 6.6.1, with our DFT code for the permittivities, and pydefect 0.10.1 for the correction", "known_error": "In 34 cases in oxides and halides, of which only three were free holes, it agreed with measurement on whether a carrier traps itself."}, "notes": ["A starting distortion around a single atom was calculated for S, and for no other element.", "Only a few of the crystal's bonds and sites were distorted, so a trap elsewhere isn't ruled out.", "The remaining notes are on the crystal's structure and ground state.", "The gap in r²SCAN is typically 20 to 30% too narrow, by our tests."], "caution": "The crystal's structure or ground state is in some doubt; see the notes after the results.", "values": {"trapping_energy_eV": 0.0}, "structure": {"cell": {"a": 13.518, "b": 7.892, "c": 6.306}, "sites": [["Y", "4a", 0, 0, 0], ["Y", "4c", 0.2336, 0.25, 0.4947], ["Zn", "4c", 0.4081, 0.25, 0.912], ["S", "4c", 0.0687, 0.25, 0.7414], ["S", "4c", 0.4096, 0.25, 0.2738], ["S", "8d", 0.1679, 0.5158, 0.2463]], "relaxed_in": "r²SCAN", "starting_structure": "a calculated one from the Materials Project"}, "ground_state": {"method": "r²SCAN", "program": "our DFT code", "energy_above_hull_meV_per_atom": 17, "magnetic_order": "none"}, "notes_on_the_results": {"notes": ["The supercell has 56 atoms, and its images lie 10.1 Å apart. In that cell, at one mean-value k-point, away from Γ, VASP relaxed five starting distortions with PBEsol, and then with r²SCAN the three lowest that stayed localised and the likeliest that didn't. In r²SCAN, at that k-point, the undistorted cell's highest filled orbital is 79% on S, 13% on Y and 8% on Zn, counting only what lies within spheres about the atoms.", "No self-trapped hole was found. Held on a single S (one with 3 Y and 1 Zn neighbours), it costs 0.13 eV more than a free hole at the valence-band top, and is on the verge of spreading out. So the trapping energy is given as 0. A large polaron, wider than the cell, isn't ruled out.", "The remaining notes are on the crystal's structure and ground state.", "Learned potentials relaxed some other structures of this formula and put them higher, and DFT didn't calculate them, so one may still be lower."]}, "run_times": {"this_property": ["Our DFT code, r²SCAN single point (28 atoms, 18 k-points): 12 s on 4 vCPUs (AMD EPYC 9R45).", "Our DFT code, r²SCAN DFPT Γ-point phonons, permittivity and Born charges with their ground state (28 atoms, 24 k-points, further k-points of its own for the field's response): 6.5 min on 16 vCPUs (AMD EPYC).", "pydefect, finite-size charge corrections, 9 runs: 2 to 4 s each on 4 vCPUs (Intel Xeon), summing to 27 s."]}}